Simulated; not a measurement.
{"formula": "As2P", "space_group": "Cm", "property": "Bader charges", "method": {"name": "r²SCAN+rVV10, with Bader's analysis of the density", "program": "our DFT code", "known_error": "In our tests on over 100 crystals, our DFT code's and VASP's mean charges of an element differed by 0.01 e in the median, and by about 0.3 e at most, in perchlorates, where our DFT code's match a calculation with all the electrons."}, "notes": ["Sites are numbered by element in the order of the structure's list, and are given only where an element's atoms differ by 0.05 e or more.", "A Bader charge is not an oxidation state: in a salt it's usually smaller, and in an alloy it also counts how the atoms share the space.", "Our own script averages the atoms' charges, and gives any maximum of the density on a bond between two like atoms of a non-metal or metalloid to those atoms."], "caution": "The crystal's structure or ground state is in some doubt; see the notes after the results.", "structure": {"cell": {"a": 11.093, "b": 3.514, "c": 8.303, "beta": 121.57}, "sites": [["As", "2a", 0, 0, 0], ["As", "2a", 0.1767, 0, 0.646], ["As", "2a", 0.3685, 0, 0.5766], ["As", "2a", 0.7871, 0, 0.3364], ["P", "2a", 0.5405, 0, 0.2168], ["P", "2a", 0.7522, 0, 0.869]], "relaxed_in": "r²SCAN+rVV10", "starting_structure": "a calculated one from the Alexandria database"}, "values": {"mean_charges_e": {"As": 0.1, "P": -0.19}, "charges_of_unlike_sites_e": {"As1": 0.18, "As2": 0.13, "As3": -0.01, "As4": 0.09}, "mean_basin_volumes_Å3": {"As": 22.9, "P": 23.1}}, "ground_state": {"method": "r²SCAN+rVV10", "program": "our DFT code", "energy_above_hull_meV_per_atom": 41, "magnetic_order": "none"}, "notes_on_the_results": {"notes": ["The remaining notes are on the crystal's structure and ground state.", "In r²SCAN+rVV10, a gap as narrow as this crystal's is often half the real one, or less."]}, "run_times": {"this_property": ["Our DFT code, r²SCAN+rVV10 single point with Bader charges (6 atoms, 288 k-points): 30 s on 4 vCPUs (AMD EPYC)."]}}